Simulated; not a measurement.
{"formula": "ErMnO3", "space_group": "Pnma", "property": "Raman spectrum", "method": {"name": "harmonic modes at Γ, from force constants by displacements in r²SCAN+U", "program": "Our DFT code, with our own scripts for the modes and their symmetries", "known_error": "In our tests on 11 magnets with a gap, ten of them with a U, half of 62 measured Raman lines were met within 1.2%, and nine in ten within 3.8%."}, "notes": ["Only a few kinds of bond are examined in naming a mode's motion, so it may also stretch others.", "Scattering by magnons is left out.", "Our tests of these vibrations against measurement had no crystal with a partly filled 4f shell in the core.", "The remaining notes are on the crystal's structure and ground state.", "A real form can lie above another if it is made at high pressure or temperature. DFT can also misrank two forms, as r²SCAN puts rutile above anatase, and hcp Co above bcc.", "Er is calculated as trivalent, with its 4f electrons held in the core, so their moment and levels are left out. Its PAW file is pslibrary's, regenerated with an added f projector that was set by agreement with VASP.", "In our tests on oxides, the gap in r²SCAN with a U missed measured ones by 0.5 eV on average, and was about as often too wide as too narrow.", "r²SCAN+U can choose the wrong magnetic order, or give one to a crystal that really has none."], "structure": {"cell": {"a": 5.8, "b": 7.338, "c": 5.226}, "sites": [["Er", "4c", 0.0853, 0.25, 0.4809], ["Mn", "4a", 0, 0, 0], ["O", "4c", 0.4568, 0.25, 0.6209], ["O", "8d", 0.1719, 0.5568, 0.699]], "relaxed_in": "r²SCAN+U (U = 1.7 eV on Mn)", "starting_structure": "a calculated one from the Materials Project"}, "values": {"lines_allowed_by_symmetry": 24, "strongest_line_cm-1": null, "strongest_line_percent_of_area": null, "strongest_line_efficiency_1e-9_per_cm_per_sr": null, "total_efficiency_1e-9_per_cm_per_sr": null, "lines": [{"frequency_cm-1": 111, "symmetry": "Ag", "kinetic_energy_and_motion": "Er 97%"}, {"frequency_cm-1": 112, "symmetry": "B2g", "kinetic_energy_and_motion": "Er 97%"}, {"frequency_cm-1": 123, "symmetry": "B3g", "kinetic_energy_and_motion": "Er 96%"}, {"frequency_cm-1": 138, "symmetry": "Ag", "kinetic_energy_and_motion": "Er 95%"}, {"frequency_cm-1": 144, "symmetry": "B1g", "kinetic_energy_and_motion": "Er 91%"}, {"frequency_cm-1": 166, "symmetry": "B2g", "kinetic_energy_and_motion": "Er 99%"}, {"frequency_cm-1": 273, "symmetry": "B1g", "kinetic_energy_and_motion": "O 95%"}, {"frequency_cm-1": 292, "symmetry": "Ag", "kinetic_energy_and_motion": "O 95%"}, {"frequency_cm-1": 323, "symmetry": "B3g", "kinetic_energy_and_motion": "O 96%"}, {"frequency_cm-1": 332, "symmetry": "Ag", "kinetic_energy_and_motion": "O 99%"}, {"frequency_cm-1": 334, "symmetry": "B2g", "kinetic_energy_and_motion": "O 98%"}, {"frequency_cm-1": 344, "symmetry": "B2g", "kinetic_energy_and_motion": "O 99%"}, {"frequency_cm-1": 345, "symmetry": "B1g", "kinetic_energy_and_motion": "O 98%"}, {"frequency_cm-1": 361, "symmetry": "B3g", "kinetic_energy_and_motion": "O 99%; stretches Mn–O"}, {"frequency_cm-1": 402, "symmetry": "Ag", "kinetic_energy_and_motion": "O 98%"}, {"frequency_cm-1": 461, "symmetry": "B3g", "kinetic_energy_and_motion": "O 100%"}, {"frequency_cm-1": 471, "symmetry": "B1g", "kinetic_energy_and_motion": "O 100%; stretches Mn–O"}, {"frequency_cm-1": 478, "symmetry": "B2g", "kinetic_energy_and_motion": "O 100%"}, {"frequency_cm-1": 495, "symmetry": "Ag", "kinetic_energy_and_motion": "O 100%; stretches Mn–O"}, {"frequency_cm-1": 520, "symmetry": "Ag", "kinetic_energy_and_motion": "O 100%"}, {"frequency_cm-1": 542, "symmetry": "B2g", "kinetic_energy_and_motion": "O 100%"}, {"frequency_cm-1": 592, "symmetry": "B2g", "kinetic_energy_and_motion": "O 100%; stretches Mn–O"}, {"frequency_cm-1": 597, "symmetry": "B3g", "kinetic_energy_and_motion": "O 100%; stretches Mn–O"}, {"frequency_cm-1": 626, "symmetry": "B1g", "kinetic_energy_and_motion": "O 98%; stretches Mn–O"}], "optical_modes_by_where_symmetry_allows_them": {"Raman": "7Ag + 5B1g + 7B2g + 5B3g", "infrared": "9B1u + 7B2u + 9B3u", "neither Raman nor infrared": "8Au"}}, "ground_state": {"method": "r²SCAN+U", "program": "our DFT code", "energy_above_hull_meV_per_atom": 21, "magnetic_order_without_4f_moments": "ferromagnetic"}, "notes_on_the_results": {"notes": ["The lines' areas aren't calculated. Our DFT code gives a magnet's only in a GGA, and in PBEsol without a U this one has no gap, or almost none.", "A separate calculation of its harmonic spectrum, by frozen waves, found no imaginary mode at its own wavevectors.", "The remaining notes are on the crystal's structure and ground state.", "The crystal lies 21 meV per atom above another structure of this formula, a measured one (COD 2200261) in space group P6_3cm.", "The gap depends on the magnetic order: on the k-points of the final runs in r²SCAN+U, an order with opposed spins at +3.9 meV per Mn has a gap about 0.8 eV wider than the given order's."]}, "run_times": {"this_property": ["Our DFT code, r²SCAN+U finite-difference Γ-point phonons with their ground state (20 atoms, 180 k-points, spin-polarised): 14 min on 16 vCPUs (AMD EPYC).", "Our DFT code, PBEsol single point (20 atoms, 54 k-points, spin-polarised): 41 s on 4 vCPUs (Intel Xeon).", "Together these used 3.8 vCPU-hours."]}}